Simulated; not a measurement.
{"formula": "Rh4Zn3Sn", "space_group": "R-3m", "property": "relaxed structure and formation energy", "method": {"name": "r²SCAN", "program": "dft", "known_error": "On alloys and other crystals with few anions or none in our tests, it missed measured formation enthalpies by 0.05 eV per atom and volumes by 1.5% on average. Its competing phases and elements may have used any of our builds. Put on one zero, their energies agreed within 0.13 meV per atom in nine of ten, but about one magnetic run in fifty ended in another state."}, "notes": ["A learned potential took the relaxation's first steps, and DFT finished it. No distortion of lower symmetry was looked for, except any that an order of spins or orbitals brings, so the crystal may be unstable against one.", "The values with spin–orbit coupling rest on a further run, with no atom moved. All the others leave it out.", "The hull is built from a list of measured and predicted phases of these elements, in the same method. Most of those were relaxed by a learned potential and then loosely by DFT, which in a few left the potential's cell as it was.", "In our tests the cohesive energies of 22 transition metals missed by 0.4 eV per atom on average, and a compound carries its elements' errors in proportion.", "The states at the Fermi level are averaged over about 0.1 eV.", "A label such as Rh1 counts that element's sites, in the structure's order.", "The formation energy is relative to fcc Rh, hcp Zn and grey Sn.", "r²SCAN puts grey tin, the reference for Sn, about 0.1 eV per atom too far below white tin, the metal (against the real difference in Mehl et al., arXiv:2010.07168). So a metal's formation energy can be about 0.1 eV too high for each Sn atom, as our fit to measured intermetallics also finds, with a wide scatter. That changes its energy above the hull only where elemental Sn is a competing phase."], "caution": "Some of these results are doubtful; see the notes after them.", "values": {"formation_energy_eV_per_atom": -0.523, "energy_above_hull_meV_per_atom": 0, "cohesive_energy_eV_per_atom": 4.2, "band_gap_eV": 0.0, "states_at_fermi_level_per_eV_per_atom": 0.3, "unenhanced_sommerfeld_coefficient_mJ_per_K2_per_mol_of_atoms": 0.71, "density_g_per_cm3": 10.69, "volume_Å3_per_atom": 14.11, "magnetic_order": "none", "formation_energy_with_spin_orbit_eV_per_atom": -0.521, "band_gap_with_spin_orbit_eV": 0.0, "states_at_fermi_level_with_spin_orbit_per_eV_per_atom": 0.3, "dimensions_of_bonding": 3, "is_polar": false, "nearest_neighbours_Å": {"Rh–Zn": 2.55, "Rh–Sn": 2.64}, "neighbours": {"Rh1": "5 Zn (1 at 2.62, 3 at 2.66 and 1 at 2.75 Å), 3 Sn at 2.64 Å and 6 Rh (3 at 3.04 and 3 at 3.07 Å)", "Rh2": "7 Zn (1 at 2.55, 3 at 2.61 and 3 at 2.63 Å), 1 Sn at 2.65 Å and 6 Rh (3 at 3.03 and 3 at 3.04 Å)", "Zn1": "8 Rh (2 at 2.62 and 6 at 2.63 Å) and 6 Zn at 3.00 Å", "Zn2": "8 Rh at 2.55 to 2.75 Å, 3 Zn at 3.00 Å and 3 Sn at 3.10 Å", "Sn": "8 Rh (6 at 2.64 and 2 at 2.65 Å) and 6 Zn at 3.10 Å"}, "lowest_mixture_of_other_formulas": [{"formula": "Rh6Zn5Sn", "space_group": "Cmmm", "share_of_atoms": 0.5, "formation_energy_eV_per_atom": -0.501, "structure_is_from": "Alexandria"}, {"formula": "Rh3Zn2Sn", "space_group": "P-3m1", "share_of_atoms": 0.5, "formation_energy_eV_per_atom": -0.543, "structure_is_by_analogy": true}], "energy_above_that_mixture_meV_per_atom": -1}, "structure": {"cell": {"a": 4.303, "c": 21.122}, "sites": [["Rh", "6c", 0, 0, 0.124], ["Rh", "6c", 0, 0, 0.3746], ["Zn", "3a", 0, 0, 0], ["Zn", "6c", 0, 0, 0.2541], ["Sn", "3b", 0, 0, 0.5]], "relaxed_in": "r²SCAN", "before_relaxation": {"source": "a calculated one from the Alexandria database", "space_group": "R-3m", "cell": {"a": 4.349, "c": 21.397}, "sites": [["Rh", "6c", 0, 0, 0.1241], ["Rh", "6c", 0, 0, 0.3747], ["Zn", "3a", 0, 0, 0], ["Zn", "6c", 0, 0, 0.254], ["Sn", "3b", 0, 0, 0.5]]}}, "notes_on_the_results": {"notes": ["Another structure of this formula, one from OQMD in space group P4/mmm, lies 2 meV per atom below the crystal, which counts as a tie, and has nearly the same volume.", "No lower state came from starting with parallel spins."]}, "run_times": {"relaxation_and_ground_state": ["The learned potential PET-MAD, first guess at the structure, which DFT may not use (8 atoms): 16 s on 4 vCPUs (AMD EPYC).", "r²SCAN single point, 5 runs (8 atoms): from 7 s (256 k-points, light settings) to 13 s (256 k-points, spin-polarised, light settings) on 4 vCPUs (AMD EPYC), summing to 54 s.", "r²SCAN relaxation (8 atoms, 392 k-points, 5 steps): 16 s on 4 vCPUs (AMD EPYC).", "r²SCAN single point with band energies (8 atoms, 500 k-points, bands at 213 k-points): 9 s on 16 vCPUs (AMD EPYC).", "r²SCAN single point with density of states (8 atoms, 196 k-points, 1,568-point k-mesh for the density of states): 14 s on 4 vCPUs (AMD EPYC).", "r²SCAN+SOC single point with density of states (8 atoms, 196 k-points, 1,568-point k-mesh for the density of states): 16 s on 16 vCPUs (AMD EPYC).", "Together these used 13 vCPU-minutes."]}}